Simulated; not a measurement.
{"formula": "K2FeO4", "space_group": "Pnma", "property": "relaxed structure and formation energy", "method": {"name": "r²SCAN+U (U = 2.5 eV on Fe)", "program": "dft", "known_error": "On oxides and halides with a U in our tests, it missed measured formation enthalpies by 0.03 eV per atom and volumes by 1% on average. Its competing phases and elements may have used one too. Put on one zero, their energies agreed within 0.13 meV per atom in nine of ten, but about one magnetic run in fifty ended in another state."}, "notes": ["A learned potential took the relaxation's first steps, and DFT finished it. No distortion of lower symmetry was looked for, except any that an order of spins or orbitals brings, so the crystal may be unstable against one.", "The hull is built from a list of measured and predicted phases of these elements, in the same method. Most of those were relaxed by a learned potential and then loosely by DFT, which in a few left the potential's cell as it was.", "The energies of the metals with a U, and of O₂, F₂ and Cl₂, each have a shift that is fitted to measured formation enthalpies.", "A label such as K1 counts that element's sites, in the structure's order.", "The formation energy is relative to bcc K, Fe's fitted energy and O₂'s fitted energy.", "Our list of phases has no other structure of this formula, so none was compared.", "In our tests on oxides, the gap in r²SCAN with a U missed measured ones by 0.5 eV on average, and was about as often too wide as too narrow.", "r²SCAN+U can choose the wrong magnetic order, or give one to a crystal that really has none."], "caution": "Some of these results are doubtful; see the notes after them.", "values": {"formation_energy_eV_per_atom": -1.404, "energy_above_hull_meV_per_atom": 73, "band_gap_eV": 2.14, "gap_is_direct": true, "least_direct_gap_eV": 2.14, "density_g_per_cm3": 2.89, "volume_Å3_per_atom": 16.23, "magnetic_order": "antiferromagnetic", "kind_of_order_is_decided_in_this_method": false, "net_moment_μB_per_formula_unit": 0.0, "dimensions_of_bonding": 3, "is_polar": false, "nearest_neighbours_Å": {"Fe–O": 1.63, "K–O": 2.7}, "neighbours": {"K1": "9 O at 2.70 to 3.10 Å", "K2": "10 O at 2.73 to 3.26 Å [1 more O at 3.50 Å]", "Fe": "4 O (1 at 1.63, 2 at 1.64 and 1 at 1.65 Å) [FeO₄ tetrahedron]", "O1": "1 Fe at 1.65 Å and 5 K at 2.70 to 3.26 Å", "O2": "1 Fe at 1.63 Å and 4 K (1 at 2.73, 1 at 2.90 and 2 at 3.10 Å)", "O3": "1 Fe at 1.64 Å and 5 K at 2.74 to 3.21 Å"}, "shortest_distances_of_other_pairs_Å": {"K–Fe": 3.29, "K–K": 3.81}, "lowest_mixture_of_other_formulas": [{"formula": "KFeO2", "space_group": "Pbca", "share_of_atoms": 0.571, "formation_energy_eV_per_atom": -1.802, "structure_is_from": "the Materials Project"}, {"formula": "KO2", "space_group": "Immm", "share_of_atoms": 0.429, "formation_energy_eV_per_atom": -1.043, "structure_is_by_analogy": true}], "energy_above_that_mixture_meV_per_atom": 73}, "measured": ["Measured: density 2.829 g/cm³.", "Measured: formation enthalpy -1027 kJ/mol.", "Measured: formation enthalpy -1027 kJ/mol, or -1.521 eV/atom."], "structure": {"cell": {"a": 7.648, "b": 5.789, "c": 10.263}, "sites": [["K", "4c", 0.0168, 0.25, 0.1952], ["K", "4c", 0.3387, 0.25, 0.9107], ["Fe", "4c", 0.2691, 0.25, 0.5774], ["O", "4c", 0.2031, 0.25, 0.4248], ["O", "4c", 0.4824, 0.25, 0.5866], ["O", "8d", 0.1896, 0.019, 0.6486]], "relaxed_in": "r²SCAN+U (U = 2.5 eV on Fe)", "before_relaxation": {"source": "a calculated one from the Materials Project", "space_group": "Pnma", "cell": {"a": 7.638, "b": 5.791, "c": 10.244}, "sites": [["K", "4c", 0.0143, 0.25, 0.196], ["K", "4c", 0.3398, 0.25, 0.9121], ["Fe", "4c", 0.2698, 0.25, 0.5781], ["O", "4c", 0.1994, 0.25, 0.4259], ["O", "4c", 0.484, 0.25, 0.5843], ["O", "8d", 0.1918, 0.0186, 0.6507]]}}, "notes_on_the_results": {"notes": ["The lowest orders that were compared lie within 1 meV per magnetic atom of each other, so in this method the crystal would order only below about 10 K, if at all, unless other pairs of spins couple more strongly.", "The magnetic order is undecided, since the lowest states are too close to rank with confidence.", "The gap depends on the order: in r²SCAN+U and on the same k-points, another state, with a net moment of 1.0 μB per formula unit, has a gap that is 0.14 eV narrower.", "Occupations of the d shells' natural orbitals, out of 1 for each spin, with U = 2.5 eV on Fe: Fe, majority 0.99 × 2, 0.60 × 3 and minority 0.49 × 3, 0.40, 0.39.", "The electrons with a U may settle in several states, and this is the lowest that a search found in this cell.", "The band gap is direct, at the zone-boundary point k = (0.5, 0, 0). Here k is in the reciprocal axes of the conventional cell."]}, "run_times": {"relaxation_and_ground_state": ["The learned potential PET-OMat, first guess at the structure, which DFT may not use (28 atoms): 11 s on 4 vCPUs (AMD EPYC).", "r²SCAN+U single point, 11 runs (28 atoms): from 15 s (12 k-points, spin-polarised, light settings) to 2.7 min (24 k-points, spin-polarised) on 4 vCPUs, summing to 8.0 min.", "r²SCAN+U single point, 16 runs (spin-polarised): from 13 s (28 atoms, 32 k-points, light settings) to 51 s (28 atoms, 90 k-points) on 16 vCPUs (AMD EPYC), summing to 6.6 min.", "r²SCAN+U search for the lowest filling of the orbitals, 3 runs (28 atoms, 8 k-points, spin-polarised, light settings): 16 s to 6.0 min each on 4 vCPUs, summing to 11 min.", "r²SCAN+U relaxation (28 atoms, 24 k-points, spin-polarised, 6 steps): 16 s on 16 vCPUs (AMD EPYC).", "r²SCAN+U single point with band energies, 2 runs (28 atoms, 90 k-points, spin-polarised): 3.2 min (bands at 28 k-points) and 4.7 min (bands at 58 k-points) on 4 vCPUs (Intel Xeon).", "Together these used 3.6 vCPU-hours."]}}